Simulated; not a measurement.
{"formula": "Cs2RbCr2Cl7", "space_group": "I4/mmm", "property": "electric field gradients and quadrupole couplings", "method": {"name": "r²SCAN+U+rVV10 (U = 1 eV on Cr)", "program": "our DFT code", "known_error": "In our tests on 74 crystals, none a known magnet or with a U, 83 quadrupole couplings lay typically 10% from the measured ones, but small ones can be far off, and in four salts with nearly degenerate d orbitals Fe's Mössbauer splittings were mostly 1.6 to 3 times too large."}, "notes": ["The gradients are for atoms at rest. Vzz is the tensor's principal value of largest size. A coupling is the size of eQVzz/h, for the isotope's tabulated quadrupole moment Q (Stone, IAEA, INDC(NDS)-0833, 2021). A site's number counts its element's sites in the structure's order.", "The gradients are those of the magnetic state, whose order, uneven filling of the orbitals or slight distortion can give a site a gradient or an asymmetry that the structure's symmetry forbids. Where it makes a site's atoms differ, the largest is given. An NQR line leaves out the hyperfine field of that order, which would split it.", "The remaining notes are on the crystal's structure and ground state.", "r²SCAN+U+rVV10 can choose the wrong magnetic order, or give one to a crystal that really has none."], "caution": "Some of these results are doubtful; see the notes after them.", "structure": {"cell": {"a": 5.015, "c": 26.448}, "sites": [["Cs", "4e", 0, 0, 0.1823], ["Rb", "2a", 0, 0, 0], ["Cr", "4e", 0, 0, 0.4068], ["Cl", "2b", 0, 0, 0.5], ["Cl", "4e", 0, 0, 0.3134], ["Cl", "8g", 0, 0.5, 0.0907]], "relaxed_in": "r²SCAN+U+rVV10 (U = 1 eV on Cr)", "starting_structure": "a calculated one from the Alexandria database"}, "values": {"sites": {"Cs": {"Vzz_1e21_V_per_m2": 0.23, "asymmetry": 0.0, "isotope": "133Cs", "quadrupole_coupling_size_MHz": 0.019, "highest_NQR_line_MHz": 0.004}, "Rb": {"Vzz_1e21_V_per_m2": 0.02}, "Cr": {"Vzz_1e21_V_per_m2": 1.06, "asymmetry": 0.0, "isotope": "53Cr", "quadrupole_coupling_size_MHz": 3.85, "highest_NQR_line_MHz": 1.92}, "Cl1": {"Vzz_1e21_V_per_m2": 13.5, "asymmetry": 0.0, "Vzz_axis": "along c (towards a neighbouring Cr)", "isotope": "35Cl", "quadrupole_coupling_size_MHz": 26.7, "highest_NQR_line_MHz": 13.3}, "Cl2": {"Vzz_1e21_V_per_m2": 7.05, "asymmetry": 0.0, "Vzz_axis": "along c (towards a neighbouring Cr)", "isotope": "35Cl", "quadrupole_coupling_size_MHz": 13.9, "highest_NQR_line_MHz": 6.96}, "Cl3": {"Vzz_1e21_V_per_m2": 12.3, "asymmetry": 0.05, "Vzz_axis": "at right angles to c (towards a neighbouring Cr)", "isotope": "35Cl", "quadrupole_coupling_size_MHz": 24.2, "highest_NQR_line_MHz": 12.1}}}, "ground_state": {"method": "r²SCAN+U+rVV10", "program": "our DFT code", "energy_above_hull_meV_per_atom": 20, "magnetic_order": "ferromagnetic", "kind_of_order_is_decided_in_this_method": false}, "repeats": [{"of": "a calculation of field gradients", "report": ["Electric field gradients at Cl, by VASP in r²SCAN+U+rVV10, for the crystal at rest. Vzz is the tensor's principal value of largest size, in 10²¹ V/m², and η its asymmetry. C_Q is the size of eQVzz/h, for ³⁵Cl, which has spin 3/2 and Q = −81.7 mb. Every atom is held where it was in our DFT code's calculation of the field gradients.", "Cl1: Vzz = +12.6 along c (towards a neighbouring Cr) and η = 0, so ³⁵Cl has C_Q = 24.9 MHz and its NQR line at 12.5 MHz.", "Cl2: Vzz = +6.59 along c (towards a neighbouring Cr) and η = 0, so ³⁵Cl has C_Q = 13.0 MHz and its NQR line at 6.51 MHz.", "Cl3: Vzz = +11.4 at right angles to c (towards a neighbouring Cr) and η = 0.05, so ³⁵Cl has C_Q = 22.6 MHz and its NQR line at 11.3 MHz.", "Of these sites Cl1 counts, since its gradient is the largest.", "Vzz at other sites: Cs +0.21, Rb under 0.005 in size, Cr +1.21.", "VASP can't search for the lowest filling of the d orbitals, so it was started from the one that our DFT code found, and kept that.", "In our tests in r²SCAN, gradients of over 10²¹ V/m² differed between the two codes by 2.5% in the median, and by 14% or more at one site in ten.", "The number of sites follows from the structure, which the repeat holds, so it isn't checked."], "run_times": {"this_calculation": ["Our DFT code, r²SCAN+U+rVV10 single point, 3 runs (12 atoms, 25 k-points, spin-polarised): from 8 s (light settings) to 17 s on 4 vCPUs (Intel Xeon), summing to 38 s.", "Our DFT code, r²SCAN+U+rVV10 single point (12 atoms, 256 k-points, spin-polarised): 9 s on 16 vCPUs (AMD EPYC).", "Our DFT code, r²SCAN+U+rVV10 search for the lowest filling of the orbitals, 2 runs (12 atoms, 9 k-points, spin-polarised, light settings): 15 to 93 s each on 4 vCPUs (Intel Xeon)."]}}], "notes_on_the_results": {"notes": ["By Löwdin's projections, Cl1's p orbital along the axis of Vzz holds 1.72 electrons, and the two across it 1.94 each on average; Cl2's p orbital along the axis of Vzz holds 1.77 electrons, and the two across it 1.86 each on average; Cl3's p orbital along the axis of Vzz holds 1.74 electrons, and the two across it 1.90 each on average. These counts move charge from anions to cations, so they compare only between sites with like neighbours, and to about 0.03 electron. In our tests such counts followed large changes of a gradient, but not always those of about 10%.", "At Cs, Rb and Cr, a coarser mesh of k-points may change the gradient by up to a quarter, or by 0.04 × 10²¹ V/m² where it is small.", "At Rb the asymmetry comes out as 0.00, and 87Rb's coupling and highest NQR line as 0.061 and 0.031 MHz. Only Vzz is given as a value, and it shows only that the gradient is near zero, since in a metal so small a one may be mostly the k-mesh's noise.", "The remaining notes are on the crystal's structure and ground state.", "The magnetic order is undecided, since the lowest states are too close to rank with confidence.", "The Cr ions lie on a symmetry axis and, by a rough count from the net moment, may have their d level partly filled, and no run started from a Jahn–Teller distortion that alternates from ion to ion. So r²SCAN+U+rVV10 could have missed a gap that needs such a distortion, or an order of the orbitals or charges.", "The electrons with a U may settle in several states, and this is the lowest that a search found in this cell.", "The crystal comes out as a metal with its U, which suits insulators: a U favours moments, and an order of charges or orbitals that would open a gap can be missed."]}, "run_times": {"this_property": ["Our DFT code, r²SCAN+U+rVV10 single point with electric field gradients, 2 runs (12 atoms, spin-polarised): 33 s (256 k-points) and 51 s (675 k-points) on 16 vCPUs (Intel Xeon).", "Our DFT code, r²SCAN+U+rVV10 single point (12 atoms, 256 k-points, spin-polarised): 29 s on 16 vCPUs (Intel Xeon).", "Together these used 30 vCPU-minutes."]}}